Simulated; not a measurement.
{"formula": "NaTl3Np2Te6", "space_group": "C2/m", "property": "orbital make-up of the electronic states", "method": {"name": "r²SCAN+rVV10, with Löwdin's projections of the states", "program": "our DFT code", "known_error": "In our tests on 61 crystals, our DFT code and VASP agreed within 0.05 eV on a centre and 1 point on a share nine times in ten, but another choice of orbitals often changes a share by 10 to 60% of itself, and typically moves a centre by 0.1 eV, or by 0.3 for an early metal's d and 0.7 for a metal's p."}, "notes": ["Our DFT code projects the states on free atoms' orbitals, made orthogonal by Löwdin's method, and our own script averages over energy, so counts and shares are approximate.", "A shell's centre is the mean energy of the middle 80% of its filled states, over all its element's atoms, and its marks are the means around their 10% and 90% points. Its count includes its share of the bonds, so a formally empty shell has one too.", "In reality the 5f states of Np are much changed by spin–orbit coupling and by correlation, which are left out, so their figures are only a rough guide.", "The shares of the highest filled and the lowest empty state are means over any states that are degenerate with them. Those within 0.3 eV can differ, since a flatter band nearby can outweigh that state.", "The rest of the states lies in shells that aren't named, such as most elements' outer s, or in no orbital, as between the atoms. Most metals' empty p shells aren't projected on, so their neighbours' counts and shares take in part of that weight.", "The d shell of Np is wide enough to take in part of the neighbours' states, so its weight in the filled states can be too high.", "These states are calculated without spin–orbit coupling, which would split Te 5p and Tl 6p.", "The remaining notes are on the crystal's structure and ground state.", "A partly filled 5f shell has several states in r²SCAN, and a calculation can end in one that is up to 0.1 eV per atom above the lowest, with another gap and another ranking of the magnetic orders.", "The ground state's moments on neptunium are the spins alone, without the orbital moments that spin–orbit coupling brings. The real moments on neptunium, and their order, may be quite different, or they may vanish.", "With moments on an open 5f shell, the gap in r²SCAN+rVV10 was typically one to two thirds of HSE06's in our tests, both without spin–orbit coupling, which may narrow them.", "With spin–orbit coupling a gap in r²SCAN+rVV10 is usually too narrow, so it needn't be nearer the real one than the gap without.", "r²SCAN+rVV10 can choose the wrong magnetic order, or give one to a crystal that really has none."], "values": {"filled_shells": {"Tl 6s": {"electrons_per_atom": 1.9, "centre_eV": -4.48, "lower_mark_eV": -5.6, "upper_mark_eV": -0.8}, "Tl 6p": {"electrons_per_atom": 1.1, "centre_eV": null, "lower_mark_eV": null, "upper_mark_eV": -1.0}, "Np 6d": {"electrons_per_atom": 2.3, "centre_eV": null, "lower_mark_eV": null, "upper_mark_eV": -0.9}, "Np 5f": {"electrons_per_atom": 4.0, "centre_eV": -1.02, "lower_mark_eV": -1.7, "upper_mark_eV": -0.4}, "Te 5s": {"electrons_per_atom": 1.7, "centre_eV": -10.2, "lower_mark_eV": -11.0, "upper_mark_eV": -8.8}, "Te 5p": {"electrons_per_atom": 4.4, "centre_eV": -1.67, "lower_mark_eV": -3.5, "upper_mark_eV": -0.5}}, "shares_within_0.3_eV_of_the_valence_band_top_percent": {"Te 5p": 54, "Np 5f": 25, "Tl 6s": 13, "Np 6d": 5, "Tl 6p": 2, "Te 5s": 1, "the rest": 1}, "shares_within_0.3_eV_of_the_conduction_band_bottom_percent": {"Np 5f": 78, "Te 5p": 15, "Np 6d": 3, "Tl 6p": 2, "Tl 6s": 1, "the rest": 1}, "shares_of_the_highest_filled_state_percent": {"Np 5f": 61, "Te 5p": 26, "Tl 6s": 11, "Te 5s": 1, "the rest": 1}, "shares_of_the_lowest_empty_state_percent": {"Np 5f": 85, "Te 5p": 6, "Tl 6p": 3, "Np 6d": 3, "Te 5s": 1, "the rest": 1}}, "structure": {"cell": {"a": 7.755, "b": 13.37, "c": 8.409, "beta": 107.61}, "sites": [["Na", "2a", 0, 0, 0], ["Tl", "2d", 0, 0.5, 0.5], ["Tl", "4h", 0, 0.159, 0.5], ["Np", "4g", 0, 0.3318, 0], ["Te", "4i", 0.2804, 0, 0.7895], ["Te", "8j", 0.249, 0.3235, 0.7774]], "relaxed_in": "r²SCAN+rVV10", "starting_structure": "a calculated one from the Alexandria database"}, "ground_state": {"method": "r²SCAN+rVV10", "program": "our DFT code", "energy_above_hull_meV_per_atom": 37, "magnetic_order": "antiferromagnetic"}, "notes_on_the_results": {"notes": ["Part of Tl 6p lies far down, among the s bands, which pull its lower mark down to −10.3 eV, and can pull its centre too, which comes out at −3.49 eV, so neither is given as a value.", "Part of Np 6d lies far down, among the s bands, which pull its lower mark down to −10.0 eV, and can pull its centre too, which comes out at −2.85 eV, so neither is given as a value.", "Energies are from the valence-band top, and states are counted down to −12 eV, or −17 for Tl 6s, Tl 6p, Np 6d, Te 5s and Te 5p. A shell may have gaps between its marks, so its centre is a mean and needn't be a level. Weight in a distant band can pull a mark far out, and the centre too."]}, "run_times": {"this_property": ["Our DFT code, r²SCAN+rVV10 single point with density of states (12 atoms, 100 k-points, 567-point k-mesh for the density of states, spin-polarised): 2.9 min on 16 vCPUs (AMD EPYC)."]}}